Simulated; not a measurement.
{"formula": "Cr5Ge3", "space_group": "I4/mcm", "property": "the formation energy and the cohesive energy", "method": {"name": "the RPA on formation and cohesion, starting from the crystal as relaxed in r²SCAN", "program": "VASP 6.6.1", "as_run": ["VASP calculated the energy by the RPA, with exact exchange, on r²SCAN's orbitals, for the structure that r²SCAN relaxed, and moved no atom."], "by_quantity": ["formation energy, cohesive energy: RPA"], "in_general": "Exact exchange plus correlation in the random-phase approximation (RPA), on r²SCAN's orbitals, for the relaxed crystal, its elements and most free atoms, without vibrations. It takes metals and magnets. In our tests it missed 41 measured formation enthalpies by 0.05 eV per atom on average, and r²SCAN by 0.07. Twelve light insulators' cohesive energies were 0.1 to 0.4 eV per atom below the measurements in Goldzak et al. (2022). VASP gives the exchange and correlation energies. In a second check, our DFT code repeats them for the crystal and most elements, but no free atom. Our own scripts combine and extrapolate runs with several cutoffs, k-meshes, boxes and frozen cores.", "caveats": ["In our two tests on magnetic alloys the RPA was no surer than r²SCAN: both came within 0.02 eV per atom of CoPt's measured formation enthalpy, and bound FePt about 0.1 too strongly.", "The error is judged from the changes with the k-mesh and from tests against a second program. The cohesive energy's error also has an allowance for the free atoms, which is largest, and partly a guess, for an open d shell. Both errors leave out the RPA's own error.", "The RPA's orbitals, r²SCAN's and not PBEsol's, were chosen here partly because they matched measured energies and volumes slightly better, in tests that may have included this crystal."]}, "notes": ["VASP calculated the energy by the RPA, with exact exchange, on r²SCAN's orbitals, for the structure that r²SCAN relaxed, and moved no atom.", "In our two tests on magnetic alloys the RPA was no surer than r²SCAN: both came within 0.02 eV per atom of CoPt's measured formation enthalpy, and bound FePt about 0.1 too strongly.", "Each code has its own such shift, which cancels in a formation energy as far as the atoms keep their elements' moments.", "The exact exchange has a correction for the frozen outer core of Ge, from separate runs with and without those shells in the valence.", "The error is judged from the changes with the k-mesh and from tests against a second program. The cohesive energy's error also has an allowance for the free atoms, which is largest, and partly a guess, for an open d shell. Both errors leave out the RPA's own error. The calculations went as far as 27 k-points for Cr₅Ge₃, with reduced cutoffs on the finest mesh."], "structure": {"cell": {"a": 9.737, "c": 4.964}, "sites": [["Cr", "4b", 0, 0.5, 0.25], ["Cr", "16k", 0.0761, 0.2319, 0], ["Ge", "4a", 0, 0, 0.25], ["Ge", "8h", 0.1668, 0.6668, 0]], "relaxed_in": "r²SCAN", "starting_structure": "a calculated one from the Materials Project"}, "values": {"formation_energy_by_the_RPA_in_eV_per_atom": 0.04, "cohesive_energy_by_the_RPA_in_eV_per_atom": 3.68}, "notes_on_the_results": {"notes": ["Formation energy by the RPA: 0.04 ± 0.05 eV per atom, from antiferromagnetic bcc Cr (space group Im-3m) and Ge (space group Fd-3m), whose energies were found beforehand. r²SCAN makes the moments of metallic Cr too large, so the magnetic part of its energy is the RPA's on PBEsol's orbitals, which in VASP lowers the metal's energy by 0.10 eV for each Cr atom. Solid Ge is as r²SCAN+rVV10 relaxed it, and Cr as PBE did.", "r²SCAN itself gives a formation energy of −0.012 eV per atom.", "Cohesive energy by the RPA: 3.68 ± 0.09 eV per atom, from free atoms, without zero-point motion. For comparison, it gives 3.62 for antiferromagnetic bcc Cr and 3.87 for Ge, in eV per atom.", "r²SCAN itself gives a cohesive energy of 3.65 eV per atom. On the same structure as the RPA, exact exchange alone gives −1.4 eV per atom, so that without correlation the crystal wouldn't be bound.", "Cr₅Ge₃ was run with spin, in the magnetic order that it was relaxed in, and r²SCAN's orbitals give it up to 2.9 μB on an atom.", "The energy of Cr₅Ge₃ is lowered by an estimated 0.06 eV per atom, in step with its pure elements' when their magnetism is taken from PBEsol's orbitals, which give truer moments."], "on_the_method": {"uncertainty_of_the_calculation": {"formation energy": "0.05 eV per atom", "cohesive energy": "0.09 eV per atom"}}}, "run_times": {"this_calculation": ["Choice of k-meshes, 2 runs: 1 s each on 4 vCPUs (AMD EPYC).", "VASP, r²SCAN ground state, 2 runs (16 atoms, spin-polarised): 96 s (6 k-points) and 37 min (648 k-points) on 16 vCPUs (Intel Xeon).", "VASP, RPA@r²SCAN total energy with its ground state (16 atoms, 6 k-points, 460 eV cutoff, all bands, 307 eV response cutoff, spin-polarised): 12 h on 32 vCPUs (Intel Xeon).", "VASP, EXX@r²SCAN energy with its ground state, 2 runs (16 atoms, 4 k-points, spin-polarised): 9.2 to 15 min each on 16 vCPUs.", "VASP, RPA@r²SCAN total energy at reduced cutoffs with its ground state, 3 runs (16 atoms, 380 eV cutoff, bands to 220 eV, 150 eV response cutoff, spin-polarised): from 33 min (6 k-points) to 3.1 h (3×3×3 k-mesh) on 32 vCPUs (AMD EPYC), summing to 4.9 h.", "Together these used 544 vCPU-hours."]}}